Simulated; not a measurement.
{"material": "amorphous Al₅₈Si₄₂ oxide", "family": "silicate glasses and oxynitrides", "design": {"base": "Al", "second": "Si", "second_percent": 42, "third": null, "third_percent": 0, "fourth": null, "fourth_percent": 0, "nitrogen": 0}, "nominal_atomic_percent": {"Al": 21.4, "O": 63.1, "Si": 15.5}, "method": "One cell of this glass, which learned potentials quenched from the melt and DFT then relaxed. One cell's values scatter about the glass's. Springs kept the hot anions from pairing. So fast a quench leaves more disorder than a real glass has, and the composition may really crystallise or unmix. VASP then calculated the cells in r²SCAN+rVV10 at one k-point, without spin. A learned potential proposes how the ions follow a strain or a field, and directions in which it slides are pinned. That can leave one cell's modulus a fifth too high. The moduli are Voigt's averages, an upper bound. Neighbours are counted within 1.32 times the cation's usual distance to its three nearest anions, and their means are over the cations. The mean bond length averages each kind of bond's median. The formation energy is from the elements' crystals and molecules, with no correction. The electrons' responses are plain r²SCAN's. The spectrum is of independent electrons on a finer mesh, with the empty bands raised by HSE06's shift. Tauc's line is fitted where α is 30,000 to 200,000 per cm, and no gap is given where it ends well below the cells' lowest transitions. The index is at 633 nm, from ε∞ in a finite field, with that spectrum's dispersion.", "check_against_measurements": {"summary": "Against measurements on dense films and bulk glasses of oxides and oxynitrides, this method's mean error, and its root-mean-square error in a change, were: density 1% low and 5% (45 cases); Young's modulus 18% low and 21% (29 cases); index 1% high and 3% (34 cases); dielectric constant κ 3% low and 37% (76 cases); Tauc gap 13% low and 23% (31 cases, and 1 with no value). Over amorphous materials of all sorts, they were 1% high and 2% for 50 bond lengths, and 1% high and 13% for 53 coordination numbers. No formation energy or thermal conductivity was compared.", "properties": {"density": {"bar": "met", "least_change_taken_as_resolved": "12%"}, "Young's modulus": {"bar": "missed, with an error in a change of 21% (23% among films), against a bar of 11% and 64% for predicting no change", "least_change_taken_as_resolved": "26%"}, "refractive index": {"bar": "missed, with an error in a change of 4.1% among films, against a bar of 3.5% and 19% for predicting no change", "least_change_taken_as_resolved": "7%"}, "dielectric constant κ": {"bar": "missed, with an error in a change of 37% (45% among films), against a bar of 15% and 90% for predicting no change", "least_change_taken_as_resolved": "45%"}, "Tauc gap": {"bar": "missed, with an error in a change of 23%, against a bar of 9% and 39% for predicting no change", "least_change_taken_as_resolved": "26%"}, "mean bond length": {"bar": "missed, with an error in a change of 2.7% among films, against a bar of 2% and 22% for predicting no change", "least_change_taken_as_resolved": "4%"}, "mean coordination number": {"bar": "missed, with an error in a change of 13% (15% among films), against a bar of 10% and 69% for predicting no change", "least_change_taken_as_resolved": "17%"}}}, "atoms_in_the_cell": {"Al": 22, "O": 65, "Si": 16}, "density_g_per_cm3": 2.752, "youngs_modulus_gpa": 113.718, "mean_coordination": 4.316, "mean_bond_length_angstrom": 1.748, "formation_energy_ev_per_atom": -3.052, "static_dielectric_constant": 5.879, "refractive_index": 1.589, "tauc_gap_ev": 6.07, "bulk_modulus_gpa": 78.317, "shear_modulus_gpa": 45.198, "electronic_dielectric_constant": 2.494, "hse06_gap_between_levels_at_gamma_ev": 5.478, "failures": [], "structure_from_the_learned_potential": {"cubic_cell_side_angstrom": 10.817, "positions_angstrom": {"Al": [[3.235, 5.436, 5.713], [5.498, 7.249, 4.326], [4.478, 3.9, 0.825], [7.061, 9.319, 0.09], [5.618, 0.873, 10.399], [9.526, 5.549, 2.586], [10.736, 9.888, 9.055], [4.649, 8.061, 1.287], [3.016, 1.612, 0.937], [9.19, 2.675, 6.475], [9.18, 5.177, 7.768], [9.434, 2.642, 1.777], [0.584, 0.681, 1.783], [6.832, 6.018, 1.835], [1.102, 3.652, 0.606], [0.066, 7.514, 4.131], [2.842, 4.849, 9.045], [3.286, 7.403, 8.032], [7.009, 9.151, 2.876], [0.543, 6.332, 9.108], [5.687, 5.961, 9.831], [4.801, 10.194, 8.357]], "O": [[9.443, 2.125, 0.097], [7.05, 8.382, 6.919], [7.695, 5.967, 7.616], [9.283, 10.772, 9.42], [1.65, 0.665, 5.13], [4.261, 4.942, 10.211], [3.703, 7.112, 5.101], [5.332, 6.952, 8.357], [9.922, 7.452, 2.668], [3.144, 3.185, 8.481], [3.158, 8.452, 0.551], [7.353, 0.303, 0.385], [8.427, 2.026, 5.094], [9.61, 5.874, 9.445], [0.002, 9.853, 1.737], [10.413, 5.805, 4.297], [7.65, 7.816, 9.999], [6.958, 4.704, 9.924], [10.148, 7.812, 0.124], [10.805, 8.158, 8.441], [3.373, 5.645, 7.437], [4.814, 2.171, 0.567], [10.449, 4.225, 1.687], [1.613, 4.836, 5.471], [1.188, 4.635, 9.928], [8.52, 3.458, 8.05], [3.594, 0.161, 10.808], [3.906, 1.589, 3.967], [0.507, 10.178, 7.231], [7.866, 10.568, 3.465], [1.616, 7.789, 3.528], [4.464, 2.189, 6.303], [3.469, 9.139, 8.857], [1.276, 10.004, 10.089], [10.637, 1.797, 6.812], [4.976, 9.919, 6.697], [4.038, 4.277, 4.725], [2.813, 3.522, 1.287], [5.784, 3.476, 8.015], [5.978, 6.319, 5.716], [8.27, 8.945, 1.473], [6.783, 7.268, 3.054], [2.284, 0.607, 2.419], [2.242, 6.703, 9.274], [1.238, 1.831, 0.515], [7.442, 10.743, 6.017], [10.381, 1.627, 2.755], [0.047, 5.818, 7.325], [9.945, 10.72, 5.066], [6.034, 8.986, 4.529], [4.235, 7.593, 2.917], [10.57, 8.126, 5.69], [5.847, 9.316, 1.485], [7.737, 2.612, 2.089], [9.607, 4.309, 6.082], [3.29, 9.722, 4.175], [4.77, 1.132, 8.682], [7.175, 1.938, 9.551], [7.907, 4.921, 3.167], [5.914, 9.984, 9.672], [6.101, 2.942, 4.169], [8.448, 6.048, 1.04], [2.143, 8.057, 6.836], [5.68, 6.759, 0.612], [5.789, 4.478, 1.973]], "Si": [[9.855, 8.641, 1.517], [2.78, 0.434, 3.981], [4.451, 2.529, 7.873], [6.904, 3.613, 2.962], [7.108, 3.459, 8.914], [4.61, 2.8, 4.812], [0.288, 0.513, 5.994], [8.848, 6.879, 10.489], [0.637, 8.498, 6.957], [8.414, 0.44, 4.786], [6.506, 6.875, 7.12], [8.458, 1.064, 10.278], [2.807, 9.615, 10.334], [0.118, 5.173, 5.748], [3.079, 8.131, 3.964], [6.377, 9.556, 6.027]]}}, "structure_relaxed_by_dft": {"cubic_cell_side_angstrom": 10.791, "positions_angstrom": {"Al": [[3.246, 5.426, 5.7], [5.5, 7.235, 4.316], [4.462, 3.9, 0.831], [7.039, 9.292, 0.078], [5.582, 0.86, 10.388], [9.511, 5.529, 2.587], [10.697, 9.861, 9.029], [4.629, 8.035, 1.283], [3.005, 1.617, 0.938], [9.16, 2.667, 6.461], [9.17, 5.153, 7.755], [9.406, 2.64, 1.756], [0.578, 0.679, 1.773], [6.817, 5.998, 1.836], [1.097, 3.648, 0.599], [0.05, 7.498, 4.123], [2.83, 4.847, 9.026], [3.283, 7.39, 8.005], [6.993, 9.134, 2.861], [0.543, 6.319, 9.099], [5.675, 5.953, 9.804], [4.782, 10.172, 8.334]], "O": [[9.407, 2.132, 0.074], [7.074, 8.378, 6.892], [7.69, 5.952, 7.605], [9.235, 10.721, 9.407], [1.656, 0.663, 5.125], [4.255, 4.929, 10.182], [3.709, 7.098, 5.1], [5.331, 6.957, 8.338], [9.894, 7.426, 2.657], [3.11, 3.176, 8.471], [3.135, 8.427, 0.557], [7.316, 0.302, 0.393], [8.437, 2.042, 5.044], [9.588, 5.842, 9.423], [0.012, 9.823, 1.744], [10.389, 5.785, 4.289], [7.627, 7.789, 9.967], [6.946, 4.697, 9.907], [10.131, 7.776, 0.12], [10.776, 8.131, 8.433], [3.383, 5.629, 7.422], [4.8, 2.172, 0.578], [10.429, 4.211, 1.68], [1.628, 4.824, 5.457], [1.18, 4.633, 9.904], [8.486, 3.441, 8.022], [3.589, 0.161, 10.789], [3.912, 1.584, 3.945], [0.497, 10.149, 7.222], [7.858, 10.543, 3.438], [1.605, 7.778, 3.536], [4.435, 2.184, 6.288], [3.455, 9.115, 8.837], [1.259, 9.983, 10.066], [10.61, 1.797, 6.81], [4.972, 9.885, 6.68], [4.045, 4.275, 4.697], [2.798, 3.519, 1.284], [5.75, 3.479, 8.0], [5.98, 6.311, 5.705], [8.252, 8.924, 1.452], [6.779, 7.255, 3.043], [2.273, 0.611, 2.412], [2.245, 6.693, 9.253], [1.229, 1.826, 0.507], [7.431, 10.753, 5.992], [10.339, 1.618, 2.74], [0.06, 5.814, 7.313], [9.932, 10.687, 5.052], [6.033, 8.973, 4.511], [4.227, 7.566, 2.912], [10.512, 8.098, 5.684], [5.824, 9.291, 1.478], [7.711, 2.603, 2.067], [9.602, 4.294, 6.081], [3.299, 9.701, 4.165], [4.748, 1.131, 8.665], [7.14, 1.928, 9.52], [7.896, 4.902, 3.171], [5.895, 9.952, 9.643], [6.103, 2.921, 4.176], [8.428, 6.022, 1.041], [2.131, 8.037, 6.808], [5.661, 6.737, 0.615], [5.771, 4.467, 1.982]], "Si": [[9.835, 8.614, 1.507], [2.781, 0.433, 3.97], [4.421, 2.526, 7.859], [6.892, 3.598, 2.963], [7.081, 3.452, 8.893], [4.604, 2.792, 4.799], [0.293, 0.513, 5.991], [8.823, 6.846, 10.46], [0.62, 8.467, 6.942], [8.411, 0.453, 4.751], [6.513, 6.873, 7.107], [8.416, 1.06, 10.252], [2.79, 9.591, 10.31], [0.133, 5.163, 5.741], [3.075, 8.11, 3.963], [6.381, 9.549, 6.007]]}}, "run_times": ["melt and quench on the learned potential PET-MAD-S 1.6, 6 runs (100 to 103 atoms): 3,483 to 9,399 s each on 4 vCPUs (AMD EPYC, Intel Xeon).", "r²SCAN+rVV10 relaxation in VASP, 6 runs (100 to 103 atoms): 179 to 346 s each on 16 vCPUs (AMD EPYC, Intel Xeon).", "r²SCAN response to a field in VASP, 4 runs (103 atoms): 482 to 1,229 s each on 16 vCPUs (AMD EPYC, Intel Xeon).", "r²SCAN+rVV10 force constants in VASP, 4 runs (103 atoms): 331 to 470 s each on 16 vCPUs (AMD EPYC, Intel Xeon).", "r²SCAN+rVV10 elastic constants in VASP, 5 runs (100 to 103 atoms): 542 to 829 s each on 16 vCPUs (AMD EPYC, Intel Xeon).", "HSE06 levels in VASP, 4 runs (103 atoms): 75 to 97 s each on 16 vCPUs (AMD EPYC, Intel Xeon).", "r²SCAN optical spectrum in VASP, 4 runs (103 atoms): 328 to 676 s each on 16 vCPUs (AMD EPYC, Intel Xeon).", "r²SCAN+rVV10 elastic constants in VASP, with no result: 1,014 s on 16 vCPUs (AMD EPYC)."]}